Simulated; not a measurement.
{"formula": "Ag3SnTe4", "space_group": "I-42m", "property": "electron–phonon coupling and superconductivity", "method": {"name": "Harmonic phonons and their coupling to the electrons by linear response in PBEsol, with spin–orbit coupling, and then the isotropic Eliashberg equations, with an assumed μ* of 0.13, the conventional value (arXiv:cond-mat/9604124), which we take at the phonons' root mean square energy", "program": "dft", "known_error": "In our tests on 11 heavy superconductors it gave 0.4 to 3.4 times the measured transition temperatures, and typically 0.8 times."}, "notes": ["The mesh of phonons stands for a supercell 13 Å wide. The electrons' smearing of 0.4 eV, with which the phonons were calculated, can hide a weak charge-density wave. For the sums over the Fermi surface, the phonons and their coupling were interpolated onto a much denser mesh.", "A transition temperature of zero means that none was found down to 0.1 K.", "It's in PBEsol since we don't run r²SCAN's linear response with spin–orbit coupling."], "caution": "Some of these results are doubtful; see the notes after them.", "structure": {"cell": {"a": 6.314, "c": 12.888}, "sites": [["Ag", "2a", 0, 0, 0], ["Ag", "4d", 0, 0.5, 0.25], ["Sn", "2b", 0, 0, 0.5], ["Te", "8i", 0.2475, 0.2475, 0.1268]], "relaxed_in": "r²SCAN+rVV10", "starting_structure": "a calculated one from the Alexandria database"}, "values": {"electron_phonon_coupling_lambda": 0.36, "lambda_by_the_element_that_moves": {"Ag": 0.14, "Sn": 0.04, "Te": 0.17}, "three_lowest_branches_share_of_lambda_percent": 39, "most_strongly_coupled_share_of_the_zone_that_gives_half_of_lambda_percent": 44, "superconducting_temperature_K": 0.0, "superconducting_temperature_at_other_mu_star_K": {"0.10": 0.11, "0.16": 0}, "superconducting_temperature_anisotropic_K": 0.0, "sommerfeld_coefficient_with_phonon_enhancement_mJ_per_K2_per_mol_of_formula_units": 14, "states_of_both_spins_at_fermi_level_per_eV_per_atom": 0.54, "plasma_energy_eV": 2.5, "root_mean_square_fermi_speed_1e6_m_per_s": 0.38, "coupling_weighted_logarithmic_mean_phonon_energy_meV": 5.7, "coupling_weighted_root_mean_square_phonon_energy_meV": 9.9, "lambda_times_mean_square_phonon_energy_meV2": 35, "phonon_energy_below_which_half_of_lambda_lies_meV": 4.5, "highest_phonon_energy_meV": 21}, "ground_state": {"method": "r²SCAN+rVV10", "program": "dft", "energy_above_hull_meV_per_atom": 45, "magnetic_order": "none"}, "notes_on_the_results": {"notes": ["The values aren't for the structure given, but for the one to which it relaxes again in PBEsol without dispersion forces or spin–orbit coupling, where its volume is 1.6% smaller.", "With an eighth of the points on the mesh for the Fermi surface, λ comes out within 1%. The full mesh's density of states is within 3% of the converged one. The phonons' own mesh wasn't refined. The phonons were calculated directly at none of the wavevectors that would double the primitive cell, so an instability there could be missed."]}, "run_times": {"this_property": ["PBEsol single point, 2 runs (8 atoms): 8 s (32 k-points) and 25 s (392 k-points) on 4 vCPUs (Intel Xeon).", "PBEsol relaxation (8 atoms, 147 k-points, 6 steps): 26 s on 4 vCPUs (Intel Xeon).", "PBEsol+SOC DFPT electron–phonon coupling with its ground state, Boltzmann resistivity and Eliashberg equations (8 atoms, 243 k-points, 9-point q-mesh, 4,608-point fine k- and q-mesh): 2.3 h on 60 vCPUs (Intel Xeon).", "Together these used 139 vCPU-hours."]}}